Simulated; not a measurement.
{"formula": "Hf4InAlC2", "space_group": "P-6m2", "property": "electric field gradients and quadrupole couplings", "method": {"name": "r²SCAN", "program": "dft", "known_error": "In our tests on 74 crystals, 83 quadrupole couplings of various elements lay typically 10% from the measured ones, and within 25% four times in five, though small ones can be far off."}, "notes": ["The gradients are for atoms at rest. Vzz is the tensor's principal value of largest size. A coupling is the size of eQVzz/h, for the isotope's tabulated quadrupole moment Q (Stone, IAEA, INDC(NDS)-0833, 2021). A site's number counts its element's sites in the structure's order.", "Spin–orbit coupling is left out, which can move the gradients at and beside Hf and In. In our tests it moved some heavy elements' by next to nothing, and Bi's in Bi₂Se₃ by over half."], "caution": "Some of these results are doubtful; see the notes after them.", "values": {"sites": {"Hf1": {"Vzz_1e21_V_per_m2": 8.91, "asymmetry": 0.0, "isotope": "177Hf", "quadrupole_coupling_size_MHz": 726, "highest_NQR_line_MHz": 156}, "Hf2": {"Vzz_1e21_V_per_m2": 12.2, "asymmetry": 0.0, "isotope": "177Hf", "quadrupole_coupling_size_MHz": 994, "highest_NQR_line_MHz": 213}, "In": {"Vzz_1e21_V_per_m2": -25.8, "asymmetry": 0.0, "isotope": "115In", "quadrupole_coupling_size_MHz": 482, "highest_NQR_line_MHz": 80.3}, "Al": {"Vzz_1e21_V_per_m2": -5.23, "asymmetry": 0.0, "Vzz_axis": "along c", "isotope": "27Al", "quadrupole_coupling_size_MHz": 18.5, "highest_NQR_line_MHz": 5.56}, "C": {"Vzz_1e21_V_per_m2": 0.29, "asymmetry": 0.0}}}, "structure": {"cell": {"a": 3.289, "c": 14.567}, "sites": [["Hf", "2g", 0, 0, 0.3401], ["Hf", "2h", "1/3", "2/3", 0.1708], ["In", "1a", 0, 0, 0], ["Al", "1d", "1/3", "2/3", 0.5], ["C", "2i", "2/3", "1/3", 0.2541]], "relaxed_in": "r²SCAN", "starting_structure": "a calculated one from the Open Quantum Materials Database"}, "ground_state": {"method": "r²SCAN", "program": "dft", "energy_above_hull_meV_per_atom": 26, "magnetic_order": "none"}, "notes_on_the_results": {"notes": ["By Löwdin's projections, Al's p orbital along the axis of Vzz holds 1.05 electrons, and the two across it 0.65 each on average. These counts move charge from anions to cations, so they compare only between sites with like neighbours, and to about 0.03 electron. In our tests such counts followed large changes of a gradient, but not always those of about 10%.", "At Hf1, Hf2, In and C, a coarser mesh of k-points may change the gradient by up to a quarter, or by 0.04 × 10²¹ V/m² where it is small."]}, "run_times": {"this_property": ["r²SCAN single point with electric field gradients (8 atoms, 3,750 k-points): 29 s on 16 vCPUs (AMD EPYC).", "r²SCAN single point with electric field gradients (8 atoms, 1,805 k-points): 46 s on 4 vCPUs (AMD EPYC).", "r²SCAN single point (8 atoms, 900 k-points): 52 s on 4 vCPUs (AMD EPYC).", "Together these used 14 vCPU-minutes."]}}